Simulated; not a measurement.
{"formula": "Co5RhAl6", "space_group": "Cmmm", "property": "magnetic ground state among collinear orders", "method": {"name": "r²SCAN", "program": "dft", "known_error": "On metals of V to Ni other than oxides and halides in our tests, it told rightly whether a magnet has a net moment or is an antiferromagnet in 82 of 96, made strong magnets' net moments 14% too large on average, and gave moments to 13 of 22 that have no magnetic order. Its competing phases and elements may have used any of our builds. Put on one zero, their energies agreed within 0.13 meV per atom in nine of ten, but about one magnetic run in fifty ended in another state."}, "notes": ["The moments are spins alone, and a site's is that within a sphere whose radius is about 0.4 of its atom's shortest bond.", "A label such as Co1 counts that element's sites, in the structure's order.", "r²SCAN puts the magnetic metals Cr, Fe and Co too low in energy beside many of their compounds, so one that has been made can seem unstable, most of all where that element is among its competing phases.", "Plain r²SCAN's moments in the antiferromagnetic metals that we tested were about right where the measured ones are large, but 1 to 2 μB too high where those are about 2 μB or less. Plain r²SCAN also gives moments, small or large, to many metals that have no magnetic order."], "caution": "Some of these results are doubtful; see the notes after them.", "values": {"magnetic_order": "antiferromagnetic", "kind_of_order_is_decided_in_this_method": false, "net_moment_μB_per_formula_unit": 0.0, "site_moments_μB": {"Co1": [0.66, -0.66], "Co2": [0.6, -0.6], "Co3": [0.72, -0.72], "Rh": [0.08, -0.08]}, "list_of_orders": [{"order": "spins opposed in all of the Co2–Co3 pairs at 2.84 Å, none of the Co3–Co3 pairs at 2.86 Å and none of the Co1–Co1 pairs at 5.68 Å", "energy_meV_per_magnetic_atom": 0}, {"order": "the ground state's order (spins opposed in all of the Co2–Co3 pairs at 2.84 Å, half of the Co3–Co3 pairs at 2.86 Å and none of the Co1–Co1 pairs at 5.68 Å)", "energy_meV_per_magnetic_atom": 4.3}, {"order": "spins opposed in none of the Co2–Co3 pairs at 2.84 Å, half of the Co3–Co3 pairs at 2.86 Å and none of the Co1–Co1 pairs at 5.68 Å", "energy_meV_per_magnetic_atom": 6.1}]}, "structure": {"cell": {"a": 4.064, "b": 12.198, "c": 5.69}, "sites": [["Co", "2a", 0, 0, 0], ["Co", "4i", 0, 0.3334, 0], ["Co", "4j", 0, 0.3329, 0.5], ["Rh", "2d", 0, 0, 0.5], ["Al", "4l", 0, 0.5, 0.2425], ["Al", "8n", 0, 0.1693, 0.2467]], "relaxed_in": "r²SCAN", "starting_structure": "a calculated one from the Alexandria database"}, "ground_state": {"method": "r²SCAN", "program": "dft", "energy_above_hull_meV_per_atom": 13}, "notes_on_the_results": {"notes": ["By their coarse meshes of k-points, the list's energies can be several meV off.", "The magnetic order is undecided, since the lowest states are too close to rank with confidence. One of them has a net moment of 0.4 μB per formula unit, and the values are for another. Spins are opposed in all of the Co2–Co3 pairs at 2.84 Å and in half of the Co3–Co3 pairs at 2.87 Å.", "This is the lowest state found from 31 collinear starts. The list's distances and energies, per Co, are from rougher runs with fewer k-points, on the structure relaxed from parallel spins. With the two compared states relaxed and with the full k-points, this state lies 0.9 meV per Co below the state that parallel spins led to. The order that is lowest in the list ends 0.9 meV per Co above this one. Some spins of a parallel start turned over by themselves, so there is no relaxed parallel state to compare with. The list leaves out further states, from +11.1 up.", "In its magnetic order, a distortion strains the crystal by up to 1.2%, which is averaged out in the structure that is given."]}}